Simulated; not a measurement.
{"formula": "Cs2B12Br12", "space_group": "R-3", "property": "infrared spectrum", "method": {"name": "r²SCAN+rVV10, from the harmonic vibrations at Γ and the Born charges, with the response to a field in r²SCAN", "program": "dft", "known_error": "In our tests of r²SCAN on 200 measured infrared and Raman lines of 41 crystals, half of the frequencies were within 1.6% and nine in ten within 7%, soft ones worst, but no intensity was compared with a measurement."}, "notes": ["By symmetry, the optical modes are 13Ag + 13Eg, seen in Raman spectra alone; and 12Au + 12Eu, seen in infrared spectra alone.", "Only a few kinds of bond are examined in naming a mode's motion, so it may also stretch others.", "The lines are at their harmonic, transverse frequencies. Stability away from Γ wasn't calculated. Intensities are areas, averaged over directions and for a mole of the formula as it's written. A relative one has the largest as 100, and is null where symmetry forbids the line. Brackets give the direction of the field that is absorbed. Only the main shares of the kinetic energy are given.", "The remaining notes are on the crystal's structure and ground state.", "The gap in r²SCAN+rVV10 is typically 20 to 30% too narrow, by our tests."], "caution": "The crystal's structure or ground state is in some doubt; see the notes after the results.", "values": {"infrared_active_lines": 24, "strongest_line_cm-1": 986, "its_intensity_km_per_mol": 1202, "total_intensity_km_per_mol": 2180, "highest_polar_longitudinal_frequency_cm-1": 994, "lines": [{"frequency_cm-1": 35, "symmetry": "Ag", "relative_intensity": null, "raman_active": true, "kinetic_energy": "Br 90%", "motion": "turns B₁₂Br₁₂ groups"}, {"frequency_cm-1": 38, "symmetry": "Eg", "relative_intensity": null, "raman_active": true, "kinetic_energy": "Br 56%, Cs 43%"}, {"frequency_cm-1": 48, "symmetry": "Eg", "relative_intensity": null, "raman_active": true, "kinetic_energy": "Br 51%, Cs 48%"}, {"frequency_cm-1": 51, "symmetry": "Eu (⊥ c)", "relative_intensity": 5, "raman_active": false, "kinetic_energy": "Cs 67%, Br 31%"}, {"frequency_cm-1": 53, "symmetry": "Au (∥ c)", "relative_intensity": 1, "raman_active": false, "kinetic_energy": "Cs 66%, Br 30%"}, {"frequency_cm-1": 64, "symmetry": "Ag", "relative_intensity": null, "raman_active": true, "kinetic_energy": "Cs 70%, Br 30%"}, {"frequency_cm-1": 72, "symmetry": "Eu (⊥ c)", "relative_intensity": 0, "raman_active": false, "kinetic_energy": "Br 95%", "motion": "bends B₁₂Br₁₂ groups"}, {"frequency_cm-1": 77, "symmetry": "Au (∥ c)", "relative_intensity": 0, "raman_active": false, "kinetic_energy": "Br 93%", "motion": "bends B₁₂Br₁₂ groups"}, {"frequency_cm-1": 84, "symmetry": "Eg", "relative_intensity": null, "raman_active": true, "kinetic_energy": "Br 97%", "motion": "bends B₁₂Br₁₂ groups"}, {"frequency_cm-1": 84, "symmetry": "Ag", "relative_intensity": null, "raman_active": true, "kinetic_energy": "Br 100%", "motion": "bends B₁₂Br₁₂ groups"}, {"frequency_cm-1": 86, "symmetry": "Eu (⊥ c)", "relative_intensity": 0, "raman_active": false, "kinetic_energy": "Br 97%", "motion": "bends B₁₂Br₁₂ groups"}, {"frequency_cm-1": 86, "symmetry": "Au (∥ c)", "relative_intensity": 0, "raman_active": false, "kinetic_energy": "Br 99%", "motion": "bends B₁₂Br₁₂ groups"}, {"frequency_cm-1": 90, "symmetry": "Eg", "relative_intensity": null, "raman_active": true, "kinetic_energy": "Br 99%", "motion": "bends B₁₂Br₁₂ groups"}, {"frequency_cm-1": 92, "symmetry": "Ag", "relative_intensity": null, "raman_active": true, "kinetic_energy": "Br 100%", "motion": "bends B₁₂Br₁₂ groups"}, {"frequency_cm-1": 97, "symmetry": "Au (∥ c)", "relative_intensity": 0, "raman_active": false, "kinetic_energy": "Br 97%", "motion": "bends B₁₂Br₁₂ groups"}, {"frequency_cm-1": 97, "symmetry": "Eu (⊥ c)", "relative_intensity": 0, "raman_active": false, "kinetic_energy": "Br 93%", "motion": "bends B₁₂Br₁₂ groups"}, {"frequency_cm-1": 101, "symmetry": "Eg", "relative_intensity": null, "raman_active": true, "kinetic_energy": "Br 95%", "motion": "bends B₁₂Br₁₂ groups"}, {"frequency_cm-1": 104, "symmetry": "Ag", "relative_intensity": null, "raman_active": true, "kinetic_energy": "Br 77%, Cs 23%", "motion": "bends B₁₂Br₁₂ groups"}, {"frequency_cm-1": 111, "symmetry": "Eu (⊥ c)", "relative_intensity": 0, "raman_active": false, "kinetic_energy": "Br 90%", "motion": "bends B₁₂Br₁₂ groups"}, {"frequency_cm-1": 117, "symmetry": "Au (∥ c)", "relative_intensity": 0, "raman_active": false, "kinetic_energy": "Br 88%", "motion": "bends B₁₂Br₁₂ groups"}, {"frequency_cm-1": 192, "symmetry": "Eg", "relative_intensity": null, "raman_active": true, "kinetic_energy": "Br 96%", "motion": "stretches B–Br"}, {"frequency_cm-1": 193, "symmetry": "Ag", "relative_intensity": null, "raman_active": true, "kinetic_energy": "Br 97%", "motion": "stretches B–Br"}, {"frequency_cm-1": 197, "symmetry": "Eg", "relative_intensity": null, "raman_active": true, "kinetic_energy": "Br 96%", "motion": "stretches B–Br"}, {"frequency_cm-1": 198, "symmetry": "Ag", "relative_intensity": null, "raman_active": true, "kinetic_energy": "Br 97%", "motion": "stretches B–Br"}, {"frequency_cm-1": 208, "symmetry": "Au (∥ c)", "relative_intensity": 0, "raman_active": false, "kinetic_energy": "Br 98%", "motion": "stretches B–Br"}, {"frequency_cm-1": 208, "symmetry": "Eu (⊥ c)", "relative_intensity": 0, "raman_active": false, "kinetic_energy": "Br 98%", "motion": "stretches B–Br"}, {"frequency_cm-1": 394, "symmetry": "Eg", "relative_intensity": null, "raman_active": true, "kinetic_energy": "B 97%", "motion": "bends B₁₂Br₁₂ groups"}, {"frequency_cm-1": 395, "symmetry": "Ag", "relative_intensity": null, "raman_active": true, "kinetic_energy": "B 97%", "motion": "bends B₁₂Br₁₂ groups"}, {"frequency_cm-1": 438, "symmetry": "Eu (⊥ c)", "relative_intensity": 15, "raman_active": false, "kinetic_energy": "B 79%, Br 21%", "motion": "stretches B–Br"}, {"frequency_cm-1": 443, "symmetry": "Au (∥ c)", "relative_intensity": 7, "raman_active": false, "kinetic_energy": "B 80%, Br 20%", "motion": "stretches B–Br"}, {"frequency_cm-1": 578, "symmetry": "Eu (⊥ c)", "relative_intensity": 0, "raman_active": false, "kinetic_energy": "B 100%", "motion": "stretches B–B antisymmetrically"}, {"frequency_cm-1": 583, "symmetry": "Eu (⊥ c)", "relative_intensity": 0, "raman_active": false, "kinetic_energy": "B 100%", "motion": "stretches B–B antisymmetrically"}, {"frequency_cm-1": 586, "symmetry": "Au (∥ c)", "relative_intensity": 0, "raman_active": false, "kinetic_energy": "B 100%", "motion": "stretches B–B antisymmetrically"}, {"frequency_cm-1": 675, "symmetry": "Ag", "relative_intensity": null, "raman_active": true, "kinetic_energy": "B 97%", "motion": "stretches B–B antisymmetrically"}, {"frequency_cm-1": 678, "symmetry": "Eg", "relative_intensity": null, "raman_active": true, "kinetic_energy": "B 97%", "motion": "stretches B–B antisymmetrically"}, {"frequency_cm-1": 694, "symmetry": "Eg", "relative_intensity": null, "raman_active": true, "kinetic_energy": "B 97%", "motion": "stretches B–B antisymmetrically"}, {"frequency_cm-1": 728, "symmetry": "Eg", "relative_intensity": null, "raman_active": true, "kinetic_energy": "B 100%", "motion": "stretches B–B antisymmetrically"}, {"frequency_cm-1": 739, "symmetry": "Ag", "relative_intensity": null, "raman_active": true, "kinetic_energy": "B 100%", "motion": "stretches B–B antisymmetrically"}, {"frequency_cm-1": 749, "symmetry": "Ag", "relative_intensity": null, "raman_active": true, "kinetic_energy": "B 100%", "motion": "stretches B–B antisymmetrically"}, {"frequency_cm-1": 771, "symmetry": "Au (∥ c)", "relative_intensity": 0, "raman_active": false, "kinetic_energy": "B 100%", "motion": "stretches B–B antisymmetrically"}, {"frequency_cm-1": 791, "symmetry": "Au (∥ c)", "relative_intensity": 0, "raman_active": false, "kinetic_energy": "B 100%", "motion": "stretches B–B antisymmetrically"}, {"frequency_cm-1": 797, "symmetry": "Eu (⊥ c)", "relative_intensity": 0, "raman_active": false, "kinetic_energy": "B 100%", "motion": "stretches B–B antisymmetrically"}, {"frequency_cm-1": 885, "symmetry": "Eu (⊥ c)", "relative_intensity": 0, "raman_active": false, "kinetic_energy": "B 98%", "motion": "stretches B–B"}, {"frequency_cm-1": 885, "symmetry": "Au (∥ c)", "relative_intensity": 0, "raman_active": false, "kinetic_energy": "B 98%", "motion": "stretches B–B"}, {"frequency_cm-1": 939, "symmetry": "Ag", "relative_intensity": null, "raman_active": true, "kinetic_energy": "B 99%", "motion": "stretches B–B"}, {"frequency_cm-1": 944, "symmetry": "Eg", "relative_intensity": null, "raman_active": true, "kinetic_energy": "B 99%", "motion": "stretches B–B"}, {"frequency_cm-1": 950, "symmetry": "Eg", "relative_intensity": null, "raman_active": true, "kinetic_energy": "B 99%", "motion": "stretches B–B"}, {"frequency_cm-1": 982, "symmetry": "Au (∥ c)", "relative_intensity": 49, "raman_active": false, "kinetic_energy": "B 99%", "motion": "stretches B–B"}, {"frequency_cm-1": 983, "symmetry": "Ag", "relative_intensity": null, "raman_active": true, "kinetic_energy": "B 98%", "motion": "stretches B–B symmetrically"}, {"frequency_cm-1": 986, "symmetry": "Eu (⊥ c)", "relative_intensity": 100, "raman_active": false, "kinetic_energy": "B 99%", "motion": "stretches B–B"}]}, "structure": {"cell": {"a": 9.692, "c": 22.822}, "sites": [["Cs", "6c", 0, 0, 0.088], ["B", "18f", 0.0283, 0.1178, 0.5591], ["B", "18f", 0.0456, 0.1895, 0.4858], ["Br", "18f", 0.0245, 0.7635, 0.2018], ["Br", "18f", 0.0556, 0.2505, 0.6275]], "relaxed_in": "r²SCAN+rVV10", "starting_structure": "a calculated one from the Materials Cloud three-dimensional crystals database, as copied in the data set Massive Atomic Diversity"}, "ground_state": {"method": "r²SCAN+rVV10", "program": "dft", "energy_above_hull_meV_per_atom": 13, "magnetic_order": "none"}, "notes_on_the_results": {"notes": ["The Born charges, as means over directions and each element's atoms, are 1.38 for Cs, 0.32 for B and −0.55 for Br. A line's dipole needn't follow from the mean Born charges, since their principal values run from −0.18 to 1.30 for B and from −1.19 to −0.15 for Br.", "The remaining notes are on the crystal's structure and ground state.", "The crystal lies 13 meV per atom above another structure of this formula, one from the Materials Project in space group R-3 too but with its atoms arranged differently."]}, "run_times": {"this_property": ["r²SCAN+rVV10 finite-difference Γ-point phonons with their ground state (26 atoms, 16 k-points): 3.6 min on 16 vCPUs (Intel Xeon).", "r²SCAN DFPT permittivity and Born charges with their ground state (26 atoms, 16 k-points, further k-points of its own for the field's response): 28 s on 16 vCPUs (Intel Xeon).", "Together these used 66 vCPU-minutes."]}}